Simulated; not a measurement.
{"formula": "TiP2S6", "space_group": "Fdd2", "property": "Raman spectrum", "method": {"name": "harmonic modes at Γ, from force constants by displacements in r²SCAN+rVV10, and Born charges and Raman tensors by perturbation theory in r²SCAN, with Placzek's formula for a powder's areas at 532 nm and 300 K, off resonance", "program": "The DFT code, with our own scripts for the modes, their symmetries and their areas", "known_error": "In our tests on 40 insulators, half of 110 measured Raman lines were met within 1.4%, and nine in ten within 7%; the line of largest area was the one that is measured strongest in 8 of 10 crystals (whose spectra we took from memory), and no efficiency was set against a measured one."}, "notes": ["Strongest means of largest area. Widths aren't calculated, and a narrow line may stand taller.", "Only a few kinds of bond are examined in naming a mode's motion, so it may also stretch others.", "Polar modes are given at their transverse frequencies, with only the Raman area that is scattered within about 15 cm⁻¹ of those. Their longitudinal and oblique waves scatter at other frequencies, and are left out of the lines, the total and the shares.", "Stability away from Γ wasn't calculated.", "The remaining notes are on the crystal's structure and ground state.", "The gap in r²SCAN+rVV10 is typically 20 to 30% too narrow, by our tests."], "caution": "Some of these results are doubtful; see the notes after them.", "structure": {"cell": {"a": 7.629, "b": 11.147, "c": 21.025}, "sites": [["Ti", "8a", 0, 0, 0], ["P", "16b", 0.112, 0.0626, 0.1625], ["S", "16b", 0.013, 0.23, 0.1722], ["S", "16b", 0.0182, 0.2178, 0.9879], ["S", "16b", 0.0182, 0.2713, 0.329]], "relaxed_in": "r²SCAN+rVV10", "starting_structure": "a calculated one from the Materials Project"}, "values": {"lines_allowed_by_symmetry": 51, "strongest_line_cm-1": 391, "strongest_line_percent_of_area": 22, "strongest_line_efficiency_1e-9_per_cm_per_sr": 1700, "total_efficiency_1e-9_per_cm_per_sr": 7500, "lines": [{"frequency_cm-1": 37, "symmetry": "B2", "area_percent_of_strongest": null, "kinetic_energy_and_motion": "S 73%, P 19%"}, {"frequency_cm-1": 57, "symmetry": "B1", "area_percent_of_strongest": 2, "kinetic_energy_and_motion": "S 67%, P 19%"}, {"frequency_cm-1": 84, "symmetry": "B1", "area_percent_of_strongest": 5, "kinetic_energy_and_motion": "S 95%"}, {"frequency_cm-1": 87, "symmetry": "B2", "area_percent_of_strongest": 20, "kinetic_energy_and_motion": "S 96%"}, {"frequency_cm-1": 97, "symmetry": "A1", "area_percent_of_strongest": 4, "kinetic_energy_and_motion": "S 92%"}, {"frequency_cm-1": 98, "symmetry": "B2", "area_percent_of_strongest": 6, "kinetic_energy_and_motion": "S 60%, Ti 24%, P 15%"}, {"frequency_cm-1": 102, "symmetry": "A2", "area_percent_of_strongest": 7, "kinetic_energy_and_motion": "S 93%"}, {"frequency_cm-1": 109, "symmetry": "B1", "area_percent_of_strongest": "<1", "kinetic_energy_and_motion": "S 56%, Ti 29%, P 15%"}, {"frequency_cm-1": 135, "symmetry": "A2", "area_percent_of_strongest": 5, "kinetic_energy_and_motion": "S 86%"}, {"frequency_cm-1": 136, "symmetry": "A1", "area_percent_of_strongest": 25, "kinetic_energy_and_motion": "S 99%"}, {"frequency_cm-1": 136, "symmetry": "B1", "area_percent_of_strongest": 2, "kinetic_energy_and_motion": "S 71%, Ti 23%"}, {"frequency_cm-1": 140, "symmetry": "A2", "area_percent_of_strongest": 14, "kinetic_energy_and_motion": "S 81%, P 17%"}, {"frequency_cm-1": 146, "symmetry": "B2", "area_percent_of_strongest": 5, "kinetic_energy_and_motion": "S 66%, P 18%, Ti 16%"}, {"frequency_cm-1": 157, "symmetry": "B2", "area_percent_of_strongest": 1, "kinetic_energy_and_motion": "S 78%, Ti 20%"}, {"frequency_cm-1": 165, "symmetry": "B1", "area_percent_of_strongest": 4, "kinetic_energy_and_motion": "S 71%, Ti 17%"}, {"frequency_cm-1": 179, "symmetry": "A2", "area_percent_of_strongest": "<1", "kinetic_energy_and_motion": "S 58%, Ti 35%"}, {"frequency_cm-1": 181, "symmetry": "A1", "area_percent_of_strongest": 9, "kinetic_energy_and_motion": "S 79%, P 18%"}, {"frequency_cm-1": 187, "symmetry": "A1", "area_percent_of_strongest": 3, "kinetic_energy_and_motion": "S 69%, Ti 18%"}, {"frequency_cm-1": 188, "symmetry": "A2", "area_percent_of_strongest": 5, "kinetic_energy_and_motion": "S 76%, P 18%"}, {"frequency_cm-1": 196, "symmetry": "A2", "area_percent_of_strongest": 2, "kinetic_energy_and_motion": "S 86%"}, {"frequency_cm-1": 214, "symmetry": "B1", "area_percent_of_strongest": 12, "kinetic_energy_and_motion": "S 67%, P 27%"}, {"frequency_cm-1": 217, "symmetry": "B2", "area_percent_of_strongest": 1, "kinetic_energy_and_motion": "S 50%, P 36%"}, {"frequency_cm-1": 226, "symmetry": "A1", "area_percent_of_strongest": 11, "kinetic_energy_and_motion": "S 69%, P 17%"}, {"frequency_cm-1": 238, "symmetry": "B2", "area_percent_of_strongest": 2, "kinetic_energy_and_motion": "S 71%"}, {"frequency_cm-1": 241, "symmetry": "A1", "area_percent_of_strongest": 18, "kinetic_energy_and_motion": "S 85%"}, {"frequency_cm-1": 250, "symmetry": "B1", "area_percent_of_strongest": "<1", "kinetic_energy_and_motion": "S 50%, P 31%, Ti 19%"}, {"frequency_cm-1": 269, "symmetry": "B1", "area_percent_of_strongest": 2, "kinetic_energy_and_motion": "S 76%"}, {"frequency_cm-1": 275, "symmetry": "A2", "area_percent_of_strongest": "<1", "kinetic_energy_and_motion": "S 91%"}, {"frequency_cm-1": 275, "symmetry": "B2", "area_percent_of_strongest": 24, "kinetic_energy_and_motion": "S 65%, P 29%"}, {"frequency_cm-1": 284, "symmetry": "B1", "area_percent_of_strongest": 11, "kinetic_energy_and_motion": "S 56%, Ti 33%"}, {"frequency_cm-1": 292, "symmetry": "A1", "area_percent_of_strongest": 31, "kinetic_energy_and_motion": "S 68%, Ti 30%"}, {"frequency_cm-1": 295, "symmetry": "A2", "area_percent_of_strongest": "<1", "kinetic_energy_and_motion": "S 96%"}, {"frequency_cm-1": 297, "symmetry": "B2", "area_percent_of_strongest": 9, "kinetic_energy_and_motion": "S 62%, Ti 37%"}, {"frequency_cm-1": 322, "symmetry": "A1", "area_percent_of_strongest": 24, "kinetic_energy_and_motion": "S 93%"}, {"frequency_cm-1": 326, "symmetry": "B1", "area_percent_of_strongest": 9, "kinetic_energy_and_motion": "S 67%, Ti 28%"}, {"frequency_cm-1": 331, "symmetry": "B2", "area_percent_of_strongest": 13, "kinetic_energy_and_motion": "S 60%, Ti 35%"}, {"frequency_cm-1": 347, "symmetry": "A2", "area_percent_of_strongest": 4, "kinetic_energy_and_motion": "S 50%, Ti 49%"}, {"frequency_cm-1": 391, "symmetry": "A1", "area_percent_of_strongest": 100, "kinetic_energy_and_motion": "S 80%, P 20%"}, {"frequency_cm-1": 393, "symmetry": "A2", "area_percent_of_strongest": "<1", "kinetic_energy_and_motion": "S 82%, P 18%"}, {"frequency_cm-1": 452, "symmetry": "B1", "area_percent_of_strongest": 4, "kinetic_energy_and_motion": "S 79%, P 21%; stretches P–S"}, {"frequency_cm-1": 456, "symmetry": "B2", "area_percent_of_strongest": 1, "kinetic_energy_and_motion": "S 75%, P 22%; stretches P–S"}, {"frequency_cm-1": 551, "symmetry": "A1", "area_percent_of_strongest": 11, "kinetic_energy_and_motion": "P 71%, S 28%; stretches P–S"}, {"frequency_cm-1": 563, "symmetry": "A2", "area_percent_of_strongest": 12, "kinetic_energy_and_motion": "P 75%, S 25%"}, {"frequency_cm-1": 574, "symmetry": "B2", "area_percent_of_strongest": 2, "kinetic_energy_and_motion": "P 60%, S 40%; stretches P–S"}, {"frequency_cm-1": 578, "symmetry": "B1", "area_percent_of_strongest": "<1", "kinetic_energy_and_motion": "P 58%, S 39%; stretches P–S"}, {"frequency_cm-1": 589, "symmetry": "A1", "area_percent_of_strongest": 3, "kinetic_energy_and_motion": "P 63%, S 34%; stretches P–S"}, {"frequency_cm-1": 596, "symmetry": "A2", "area_percent_of_strongest": "<1", "kinetic_energy_and_motion": "P 61%, S 39%; stretches P–S"}, {"frequency_cm-1": 599, "symmetry": "A1", "area_percent_of_strongest": 5, "kinetic_energy_and_motion": "P 61%, S 39%; stretches P–S"}, {"frequency_cm-1": 606, "symmetry": "B2", "area_percent_of_strongest": "<1", "kinetic_energy_and_motion": "P 56%, S 41%; stretches P–S"}, {"frequency_cm-1": 607, "symmetry": "B1", "area_percent_of_strongest": 1, "kinetic_energy_and_motion": "P 55%, S 41%; stretches P–S"}, {"frequency_cm-1": 624, "symmetry": "A2", "area_percent_of_strongest": 14, "kinetic_energy_and_motion": "P 62%, S 38%; stretches P–S"}], "optical_modes_by_where_symmetry_allows_them": {"Raman": "13A2", "Raman and infrared": "12A1 + 13B1 + 13B2"}, "mean_electronic_permittivity": 5.89}, "ground_state": {"method": "r²SCAN+rVV10", "program": "dft", "energy_above_hull_meV_per_atom": 0, "magnetic_order": "none"}, "notes_on_the_results": {"notes": ["Its lines under 50 cm⁻¹ aren't counted among the strongest, in the shares or in the efficiencies. They lie close to the laser's own line, and their areas go nearly as the inverse square of an unsure frequency. As calculated, and in percent of the strongest line above 50 cm⁻¹, the area is under 1 at 37 cm⁻¹.", "In the vibration at 391 cm⁻¹, with the largest move of an atom taken as 0.1 Å, the first-order changes of length include +0.05 to +0.09 Å for P–S (2.01 to 2.03 Å long, and changing most at 2.03), +0.17 Å for P–P (2.21 Å long) and −0.05 to +0.04 Å for Ti–S (2.44 to 2.45 Å long).", "For the three strongest lines above 50 cm⁻¹, the sites with at least 15% of the kinetic energy are: S1 (29%), S3 (26%), S2 (25%) and P (20%) in the A1 line at 391 cm⁻¹; S1 (64%) and Ti (30%) in the A1 line at 292 cm⁻¹; S2 (72%) and S1 (23%) in the A1 line at 136 cm⁻¹. An element's sites are numbered in the structure's order.", "With a least direct gap of only 1.61 eV in r²SCAN+rVV10, the Raman strengths are rough, and in our test a gap of 1.2 eV gave ZnO the wrong strongest line. They grow fast as a gap narrows, so any error in the gap shows in them, and a laser of 2.33 eV that is near the real gap, or above it, gives other strengths, by resonance.", "The remaining notes are on the crystal's structure and ground state.", "The crystal's relaxation began in space group P1 with 18 atoms in the primitive cell, and ended within 0.03 Å of the higher symmetry of space group Fdd2.", "Learned potentials relaxed some other structures of this formula and put them higher, and DFT didn't calculate them, so one may still be lower."]}, "run_times": {"this_property": ["r²SCAN+rVV10 finite-difference Γ-point phonons with their ground state (18 atoms, 48 k-points): 5.1 min on 16 vCPUs (AMD EPYC).", "r²SCAN DFPT permittivity and Born charges with their ground state (18 atoms, 48 k-points, further k-points of its own for the field's response): 30 s on 16 vCPUs (AMD EPYC).", "r²SCAN DFPT Raman tensors and χ⁽²⁾ with their ground state (18 atoms, 32 k-points, further k-points of its own for the field's response): 5.9 min on 16 vCPUs (Intel Xeon).", "Together these used 3.1 vCPU-hours."]}}